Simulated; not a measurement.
{"formula": "Sr3Ru4Ge4", "space_group": "I-43m", "property": "relaxed structure and formation energy", "method": {"name": "r²SCAN", "program": "dft", "known_error": "On alloys and other crystals with few anions or none in our tests, it missed measured formation enthalpies by 0.05 eV per atom and volumes by 1.5% on average. Its competing phases and elements may have used any of our builds. Put on one zero, their energies agreed within 0.13 meV per atom in nine of ten, but about one magnetic run in fifty ended in another state."}, "notes": ["A learned potential took the relaxation's first steps, and DFT finished it. No distortion of lower symmetry was looked for, except any that an order of spins or orbitals brings, so the crystal may be unstable against one.", "The hull is built from a list of measured and predicted phases of these elements, in the same method. Most of those were relaxed by a learned potential and then loosely by DFT, which in a few left the potential's cell as it was.", "In our tests the cohesive energies of 22 transition metals missed by 0.4 eV per atom on average, and a compound carries its elements' errors in proportion.", "The states at the Fermi level are averaged over about 0.1 eV.", "The formation energy is relative to fcc Sr (ferromagnetic in r²SCAN, unlike the real metal; the moments lower that metal by about 8 meV per Sr atom), hcp Ru and diamond Ge.", "Our list of phases has no other structure of this formula, so none was compared."], "values": {"formation_energy_eV_per_atom": -0.509, "energy_above_hull_meV_per_atom": 29, "cohesive_energy_eV_per_atom": 4.7, "band_gap_eV": 0.0, "states_at_fermi_level_per_eV_per_atom": 0.37, "unenhanced_sommerfeld_coefficient_mJ_per_K2_per_mol_of_atoms": 0.88, "density_g_per_cm3": 6.95, "volume_Å3_per_atom": 20.79, "magnetic_order": "none", "dimensions_of_bonding": 3, "is_polar": false, "nearest_neighbours_Å": {"Ru–Ge": 2.47, "Sr–Ge": 3.16}, "neighbours": {"Sr": "8 Ge (4 at 3.16 and 4 at 3.71 Å), 4 Ru at 3.18 Å and 4 Sr at 3.85 Å", "Ru": "4 Ge (1 at 2.47 and 3 at 2.51 Å), 3 Ru at 2.82 Å and 3 Sr at 3.18 Å", "Ge": "4 Ru (1 at 2.47 and 3 at 2.51 Å) and 6 Sr (3 at 3.16 and 3 at 3.71 Å)"}, "lowest_mixture_of_other_formulas": [{"formula": "SrRuGe", "space_group": "P4/nmm", "share_of_atoms": 0.545, "formation_energy_eV_per_atom": -0.529, "structure_is_from": "OQMD"}, {"formula": "SrRu2Ge2", "space_group": "Fddd", "share_of_atoms": 0.455, "formation_energy_eV_per_atom": -0.55, "structure_is_by_analogy": true}], "energy_above_that_mixture_meV_per_atom": 29}, "structure": {"cell": {"a": 7.705}, "sites": [["Sr", "6b", 0, 0.5, 0.5], ["Ru", "8c", 0.1294, 0.1294, 0.1294], ["Ge", "8c", 0.3142, 0.3142, 0.3142]], "relaxed_in": "r²SCAN", "before_relaxation": {"source": "a calculated one, made by putting other elements into a structure from the Materials Project or the Crystallography Open Database and relaxing it with the learned potential PET-OMat", "space_group": "I-43m", "cell": {"a": 7.766}, "sites": [["Sr", "6b", 0, 0.5, 0.5], ["Ru", "8c", 0.1304, 0.1304, 0.1304], ["Ge", "8c", 0.3132, 0.3132, 0.3132]]}}, "notes_on_the_results": {"notes": ["The relaxed crystal is itself among the listed phases, one from Alexandria.", "No lower state came from starting with parallel spins."]}, "run_times": {"relaxation_and_ground_state": ["The learned potential PET-MAD, first guess at the structure, which DFT may not use (11 atoms): 9 s on 4 vCPUs (Intel Xeon).", "r²SCAN single point, 5 runs (11 atoms): from 6 s (6×6×6 k-mesh, light settings) to 21 s (8×8×8 k-mesh) on 4 vCPUs (Intel Xeon 6975P-C), summing to 66 s.", "r²SCAN relaxation (11 atoms, 6×6×6 k-mesh, 5 steps): 12 s on 4 vCPUs (Intel Xeon 6975P-C).", "r²SCAN single point with band energies (11 atoms, 6×6×6 k-mesh, bands at 50 k-points): 48 s on 4 vCPUs (Intel Xeon Platinum 8259CL).", "Together these used 9.0 vCPU-minutes."]}}